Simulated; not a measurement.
{"formula": "Na2Mn2O3", "space_group": "P4_32_12", "property": "electronic permittivity and Born charges", "method": {"name": "HSE06 perturbation theory, with the ions held, on the structure from r²SCAN+U (U = 1.7 eV on Mn), in its magnetic order", "program": "dft", "known_error": "In our tests of HSE06 on 15 magnetic insulators, beside four in which it gave no value or didn't finish, the electronic permittivity was typically 6% from the measured one, and no crystal's mean error was much over 10%, except in two compounds of Eu, whose values were 20 and 51% too high."}, "notes": ["The indices and the reflectance, at normal incidence, hold well below the gap and above the vibrations, and the polarisability is by Clausius and Mossotti's relation. A single permittivity is a mean over directions, and the single index and the reflectance follow from the mean electronic permittivity. The principal indices are listed lowest first, and the birefringence is their spread.", "Tensors have x along a and y in the plane of a and b, and a Born tensor is that of the atom at its site's listed position, with a row for each direction of the field. An element's sites are numbered in the structure's order.", "The structure's stability wasn't tested in HSE06.", "The remaining notes are on the crystal's structure and ground state.", "In our tests on oxides of divalent Mn or Ni, the gap in r²SCAN with a U was mostly too narrow, by up to 1.8 eV.", "r²SCAN+U can choose the wrong magnetic order, or give one to a crystal that really has none."], "caution": "Some of these results are doubtful; see the notes after them.", "values": {"electronic_permittivity": 3.45, "refractive_index": 1.86, "principal_refractive_indices": [1.854, 1.854, 1.863], "birefringence": 0.008, "reflectance_below_the_gap": 0.09, "electronic_polarisability_Å3_per_formula_unit": 10.1, "electronic_permittivity_tensor": [[3.44, 0, 0], [0, 3.44, 0], [0, 0, 3.47]], "born_charges_e": [{"site": "Na", "mean": 1.06, "tensor": [[1.07, -0.01, 0.04], [0.04, 1.06, 0.02], [0, -0.02, 1.04]]}, {"site": "Mn", "mean": 1.95, "tensor": [[1.95, 0.17, 0.18], [0.34, 1.91, 0.08], [0.36, -0.08, 1.99]]}, {"site": "O1", "mean": -2.04, "tensor": [[-2.0, 0.47, -0.55], [0.47, -2.0, 0.55], [-0.57, 0.57, -2.12]]}, {"site": "O2", "mean": -1.99, "tensor": [[-2.19, 0.81, 0.26], [0.61, -1.81, -0.06], [0.19, -0.01, -1.97]]}]}, "structure": {"cell": {"a": 6.384, "c": 9.256}, "sites": [["Na", "8b", 0.0208, 0.2373, 0.3637], ["Mn", "8b", 0.0402, 0.2582, 0.8862], ["O", "4a", 0.688, 0.688, 0], ["O", "8b", 0.0047, 0.2557, 0.1077]], "relaxed_in": "r²SCAN+U (U = 1.7 eV on Mn)", "starting_structure": "a measured one from the Crystallography Open Database"}, "ground_state": {"method": "r²SCAN+U", "program": "dft", "energy_above_hull_meV_per_atom": 0, "magnetic_order": "antiferromagnetic"}, "notes_on_the_results": {"notes": ["Where the gap without exact exchange is narrow or closed, as it is here, HSE06's electronic permittivity can be far off.", "The remaining notes are on the crystal's structure and ground state.", "Learned potentials relaxed some other structures of this formula and put them higher, and DFT didn't calculate them, so one may still be lower.", "The lowest calculated mixture of competing phases rests on the fitted energy of Mn, with which that metal's compounds are usually off by 0.1 eV for each of its atoms, and seldom by over 0.3. Alloys and other metal-rich compounds of Mn are left out in r²SCAN+U, and one of them might lower the mixture."]}, "run_times": {"this_property": ["HSE06 single point (28 atoms, 36 k-points, spin-polarised): 2.6 min on 16 vCPUs (Intel Xeon).", "HSE06 DFPT permittivity and Born charges with their ground state (28 atoms, 36 k-points, further k-points of its own for the field's response, spin-polarised): 29 min on 32 vCPUs (Intel Xeon).", "Together these used 16 vCPU-hours."]}}